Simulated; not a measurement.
{"formula": "NbSeCl", "space_group": "R3m", "property": "orbital make-up of the electronic states", "method": {"name": "r²SCAN+rVV10, with Löwdin's projections of the states", "program": "our DFT code", "known_error": "In our tests on 61 crystals, our DFT code and VASP agreed within 0.05 eV on a centre and 1 point on a share nine times in ten, but another choice of orbitals often changes a share by 10 to 60% of itself, and typically moves a centre by 0.1 eV, or by 0.3 for an early metal's d and 0.7 for a metal's p."}, "notes": ["Our DFT code projects the states on free atoms' orbitals, made orthogonal by Löwdin's method, and our own script averages over energy, so counts and shares are approximate.", "A shell's centre is the mean energy of the middle 80% of its filled states, over all its element's atoms, and its marks are the means around their 10% and 90% points. Its count includes its share of the bonds, so a formally empty shell has one too.", "Energies are from the valence-band top, and states are counted down to −17 eV. A shell may have gaps between its marks, so its centre is a mean and needn't be a level. Weight in a distant band can pull a mark far out, and the centre too.", "The shares of the highest filled and the lowest empty state are means over any states that are degenerate with them. Those within 0.3 eV can differ, since a flatter band nearby can outweigh that state.", "The rest of the states lies in shells that aren't named, such as most elements' outer s, or in no orbital, as between the atoms. Most metals' empty p shells aren't projected on, so their neighbours' counts and shares take in part of that weight.", "These states are calculated without spin–orbit coupling, which would split Se 4p."], "caution": "The crystal's structure or ground state is in some doubt; see the notes after the results.", "structure": {"cell": {"a": 3.338, "c": 19.536}, "sites": [["Nb", "3a", 0, 0, 0], ["Se", "3a", 0, 0, 0.2465], ["Cl", "3a", 0, 0, 0.4177]], "relaxed_in": "r²SCAN+rVV10", "starting_structure": "a calculated one from the Alexandria database"}, "values": {"filled_shells": {"Nb 4d": {"electrons_per_atom": 4.1, "centre_eV": -2.84, "lower_mark_eV": -7.5, "upper_mark_eV": -0.6}, "Se 4p": {"electrons_per_atom": 4.3, "centre_eV": -3.26, "lower_mark_eV": -5.3, "upper_mark_eV": -1.5}, "Cl 3p": {"electrons_per_atom": 5.2, "centre_eV": -5.91, "lower_mark_eV": -7.1, "upper_mark_eV": -4.0}}, "shares_within_0.3_eV_of_the_valence_band_top_percent": {"Nb 4d": 74, "Se 4p": 18, "Cl 3p": 5, "the rest": 3}, "shares_within_0.3_eV_of_the_conduction_band_bottom_percent": {"Nb 4d": 69, "Cl 3p": 13, "Se 4p": 11, "the rest": 7}, "shares_of_the_highest_filled_state_percent": {"Nb 4d": 69, "Se 4p": 20, "Cl 3p": 7, "the rest": 4}, "shares_of_the_lowest_empty_state_percent": {"Nb 4d": 67, "Se 4p": 14, "Cl 3p": 12, "the rest": 7}}, "ground_state": {"method": "r²SCAN+rVV10", "program": "our DFT code", "energy_above_hull_meV_per_atom": 21, "magnetic_order": "none"}, "notes_on_the_results": {"notes": ["The remaining notes are on the crystal's structure and ground state.", "The crystal's relaxation began in space group Cm with 3 atoms in the primitive cell, and ended within 0.03 Å of the higher symmetry of space group R3m.", "At its size, the gap in r²SCAN+rVV10 is typically 20 to 40% too narrow, by our tests, and can be under half the real one."]}, "run_times": {"this_property": ["Our DFT code, r²SCAN+rVV10 single point with density of states (3 atoms, 9×9×9 k-mesh, 19×19×19 k-mesh for the density of states): 30 s on 16 vCPUs (Intel Xeon)."]}}